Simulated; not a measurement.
{"formula": "Co2C", "space_group": "Pnnm", "property": "vacancy", "of": {"defect": "Co vacancy", "charge": 0}, "method": {"name": "r²SCAN supercell, relaxed in a fixed cell", "program": "dft", "known_error": "In 25 pure metals the vacancy's energy was 0.3 eV from the measured one on average and up to 1.1 eV off; no alloy or metallic compound was checked, and of magnetic compounds only two oxides, whose O vacancies were 0.3 and 0.9 eV too high."}, "notes": ["It is in an antiferromagnetic supercell of 96 atoms that repeats every 10.3 Å.", "The remaining notes are on the crystal's structure and ground state.", "r²SCAN puts the magnetic metals Cr, Fe and Co too low in energy beside many of their compounds, so one that has been made can seem unstable, most of all where that element is among its competing phases.", "r²SCAN can give a metal moments that are too large, or that the real one lacks, and can choose the wrong order."], "caution": "Some of these results are doubtful; see the notes after them.", "values": {"formation_energy_with_its_atom_put_in_its_element_eV": 1.17, "the_same_with_no_atom_moved_eV": 1.39, "element_as": "ferromagnetic fcc Co (space group Fm-3m, lower in r²SCAN than its usual form)", "change_of_net_moment_muB": 0.2}, "structure": {"cell": {"a": 4.293, "b": 4.41, "c": 2.855}, "sites": [["Co", "4g", 0.2591, 0.3469, 0], ["C", "2a", 0, 0, 0]], "relaxed_in": "r²SCAN", "starting_structure": "a measured one from the Crystallography Open Database"}, "ground_state": {"method": "r²SCAN", "program": "dft", "energy_above_hull_meV_per_atom": 251, "magnetic_order": "antiferromagnetic"}, "notes_on_the_results": {"notes": ["Relaxing moves the nearest atoms: 3 C by 0.05 Å outwards on average.", "A learned potential (PET-OMat) gave DFT its first guess, and found no other low minimum by pushing the atoms around this vacancy.", "The crystal lies above a mixture that has elemental Co, so Co's chemical potential in it may be above the element's, which would raise the energy by as much."]}, "run_times": {"this_property": ["The learned potential PET-OMat, relaxations of a supercell with a vacancy (95 atoms, 1 defect position): 41 s on 16 vCPUs (AMD EPYC).", "r²SCAN relaxation in a fixed cell, 2 runs (3×3×3 k-mesh, spin-polarised): 5.6 min (95 atoms, 4 steps) and 5.8 min (96 atoms, 5 steps) on 16 vCPUs (AMD EPYC).", "r²SCAN single point, 2 runs (spin-polarised): 17 s (6 atoms, 3,072 k-points) and 2.6 min (95 atoms, 3×3×3 k-mesh) on 16 vCPUs (AMD EPYC).", "r²SCAN single point (6 atoms, 432 k-points, spin-polarised): 15 s on 4 vCPUs (AMD EPYC).", "r²SCAN single point (95 atoms, 192 k-points, spin-polarised): 15 min on 32 vCPUs (AMD EPYC).", "Together these used 12 vCPU-hours.", "Its runs, timed or not, include those on the perfect crystal, but not any shared ones behind its element's energy."]}}